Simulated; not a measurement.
{"formula": "K2CeYSe4", "space_group": "P2/m", "property": "magnetic ordering temperature, exchange couplings and magnons", "method": {"name": "r²SCAN+rVV10 fit to collinear orders' energies, with a classical Monte Carlo", "program": "The DFT code and UppASD 6.0.2", "known_error": "Our tests had too few crystals with such spins to give its error."}, "notes": ["These values belong to the calculated collinear order, which may well not be the real one, and another order would have others.", "The couplings are from the energies of collinear orders, with the relaxed crystal held. 16 runs were made, in cells of up to 32 atoms. The k-meshes have 20 to 48 points.", "The Curie–Weiss temperature is much rougher than an ordering temperature, and can have the wrong sign where couplings compete.", "With the same couplings, quantum spins S would have mean-field and Curie–Weiss temperatures (S + 1)/S times as large as these classical ones.", "The remaining notes are on the crystal's structure and ground state.", "r²SCAN leaves the 4f electron of trivalent Ce at the Fermi level, which can make an insulator a metal. A partly filled 4f shell has several states in r²SCAN, and a calculation can end in one that is up to 0.1 eV per atom above the lowest.", "r²SCAN+rVV10 can choose the wrong magnetic order, or give one to a crystal that really has none."], "caution": "Some of these results are doubtful; see the notes after them.", "values": {"curie_temperature_K": null}, "structure": {"cell": {"a": 7.403, "b": 4.272, "c": 7.942, "beta": 108.06}, "sites": [["K", "1a", 0, 0, 0], ["K", "1e", 0.5, 0.5, 0], ["Ce", "1f", 0, 0.5, 0.5], ["Y", "1g", 0.5, 0, 0.5], ["Se", "2m", 0.2462, 0, 0.7125], ["Se", "2n", 0.2716, 0.5, 0.2909]], "relaxed_in": "r²SCAN+rVV10", "starting_structure": "a calculated one from the Alexandria database"}, "ground_state": {"method": "r²SCAN+rVV10", "program": "dft", "energy_above_hull_meV_per_atom": 6, "magnetic_order": "ferromagnetic", "kind_of_order_is_decided_in_this_method": false}, "notes_on_the_results": {"notes": ["The fit is too poor for any of the figures below to be given as a value. Such a misfit comes from couplings of more than two spins, from orbitals that are filled differently in different orders, or from longer couplings than could be fitted.", "They are fitted to E = −Σ J e·e over pairs of unit vectors, so a positive J favours parallel spins. There are 5 couplings, out to 8.5 Å, which take in those of longer bonds. Of the couplings, 2 are too small to tell from none, and taken as none. The fit misses the energies by 28 meV per spin, where those energies span 200 meV per spin. The spins are Ce 1.0 μB, by the orders' net moments. Spin–orbit coupling is left out, and the functional describes the f moments of Ce badly, so what follows may be far from the truth.", "The chief couplings in meV, each with the first atom's number of such neighbours: Ce–Ce −49.5 (2 at 4.27 Å), +39.6 (2 at 7.40 Å), +24.7 (4 at 8.55 Å).", "All of one atom's couplings add up to: Ce +78.8 meV.", "Cooled in UppASD, the model ends in a spiral or canted state, 20 meV per spin below this order. That gain is 33.5% of the cooled state's energy. In that state the Ce–Ce pairs at 4.27 Å that are parallel in this order have a mean cosine of −1.00, and the Ce–Ce pairs at 7.40 Å that are parallel in this order have a mean cosine of −1.00. The gain is under twice what the fit misses its own energies by, so it doesn't show which state is really lower.", "In a classical Monte Carlo (UppASD) the cooled state orders at 170 K, against 458 K in mean field. That state isn't the collinear order that was calculated. In one direction its order has next to no stiffness, since its layers or chains are hardly coupled or since couplings cancel, and a lone layer or chain of such spins never quite orders. So the Monte Carlo's figure is only an estimate: the temperature at which the order spreads across the finite sample that was simulated, or across one of its layers. Whether and where the real crystal orders would depend on its anisotropy and on quantum fluctuations, which are left out. The Curie–Weiss temperature is +305 K for these classical spins.", "The remaining notes are on the crystal's structure and ground state.", "The magnetic order is undecided, since the lowest states are too close to rank with confidence.", "The gap depends on the order: in r²SCAN+rVV10 and on the same k-points, another state, with opposed spins and no net moment, has a gap that is 0.07 eV wider.", "Beside the open 4f shell of trivalent Ce, the gap in r²SCAN+rVV10 usually opens at the 4f levels, and one of this size was typically a third of HSE06's in our tests."]}, "run_times": {"this_property": ["r²SCAN+rVV10 single point, 16 runs (spin-polarised): from 30 s (16 atoms, 40 k-points) to 3.3 min (32 atoms, 24 k-points) on 16 vCPUs, summing to 28 min.", "UppASD, classical Heisenberg Monte Carlo temperature scan with the model's ground state (1 spin and 4 couplings per cell, supercells of some thousands of spins): 35 s on 16 vCPUs (Intel Xeon).", "Together these used 7.5 vCPU-hours."]}}